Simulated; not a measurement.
{"formula": "CaCl2·2H2O", "space_group": "Pbcn", "property": "band gap", "method": {"name": "HSE06, without phonons or spin–orbit coupling, but for the values that name the coupling", "program": "dft"}, "notes": ["HSE06's band edges were sought on its k-mesh, at points where the ground state's bands lie at or near their edges, and where its own levels pointed to a narrower gap. So a place that symmetry doesn't fix is usually taken from those bands, and is only rough.", "Coordinates of k are in the reciprocal axes of the conventional cell.", "The remaining notes are on the crystal's structure and ground state.", "A real form can lie above another if it is made at high pressure or temperature. DFT can also misrank two forms, as r²SCAN puts rutile above anatase, and hcp Co above bcc."], "caution": "The crystal's structure or ground state is in some doubt; see the notes after the results.", "values": {"band_gap_eV": 6.88, "gap_type": "indirect, but nearly direct", "valence_top_at": "near k = (0.3, 0, 0)", "conduction_bottom_at": "Γ", "least_direct_gap_eV": 6.89, "least_direct_gap_at": "Γ", "band_gap_with_spin_orbit_eV": 6.88}, "structure": {"cell": {"a": 5.85, "b": 7.326, "c": 11.83}, "sites": [["Ca", "4c", 0, 0.2389, 0.25], ["O", "8d", 0.2258, 0.2809, 0.611], ["H", "8d", 0.0795, 0.2172, 0.6123], ["H", "8d", 0.2695, 0.1508, 0.0405], ["Cl", "8d", 0.218, 0.0337, 0.8693]], "relaxed_in": "r²SCAN+rVV10", "starting_structure": "a measured one from the Crystallography Open Database"}, "ground_state": {"method": "r²SCAN+rVV10", "program": "dft", "energy_above_hull_meV_per_atom": 18, "band_gap_eV": 5.99, "magnetic_order": "none"}, "notes_on_the_results": {"notes": ["Spin–orbit coupling doesn't change the gap in r²SCAN on this structure, and so is taken not to change HSE06's.", "The remaining notes are on the crystal's structure and ground state.", "The crystal lies 18 meV per atom above another structure of this formula, one built by analogy with a form of SrO₂H₄Cl₂, in space group C2/c."], "on_the_method": {"known_error": "In our tests on 19 crystals other than halides to which it gave over 6 eV, HSE06 missed the measured gap, mostly an edge of absorption, by 0.65 eV on average, and was usually too narrow."}}, "run_times": {"this_property": ["HSE06 single point with band energies (36 atoms, 18 k-points, bands at 7 k-points): 35 s on 16 vCPUs (AMD EPYC).", "r²SCAN single point (36 atoms, 16 k-points): 17 s on 4 vCPUs (AMD EPYC).", "r²SCAN single point (36 atoms, 80 k-points): 10 s on 16 vCPUs (AMD EPYC).", "r²SCAN single point with band energies, 2 runs (36 atoms, 16 k-points): 9 s (bands at 12 k-points) and 13 s (bands at 59 k-points) on 16 vCPUs (AMD EPYC).", "r²SCAN+SOC single point with band energies (36 atoms, 16 k-points, with a search for the band edges over many further k-points): 30 s on 16 vCPUs (AMD EPYC).", "Together these used 27 vCPU-minutes.", "Of these, the runs added for a study of the band edges with spin–orbit coupling (methods run: r²SCAN, r²SCAN+SOC) used 18 vCPU-minutes.", "A calculation may also rest on runs that weren't added for it."]}}